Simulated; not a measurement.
{"formula": "PbFeMo2O8", "space_group": "C2/m", "property": "Mössbauer parameters", "of": {"nucleus": "57Fe"}, "method": {"name": "r²SCAN", "program": "dft", "known_error": ""}, "notes": ["The parameters are for atoms at rest. Velocities are for the γ ray of 14.41 keV. They are calculated without the U, on the structure and in the magnetic order that r²SCAN+U gave. The splitting has the sign of eQVzz, for the excited level's tabulated quadrupole moment Q of +160 mb (Stone, IAEA, INDC(NDS)-0833, 2021).", "The isomer shift is against α-iron, at room temperature, from the density at the nucleus by a straight line that is fitted to the measured shifts of 37 sites. It puts iron(III) oxides about 0.1 mm/s too high, and high-spin iron(II) salts as much too low. A negative field opposes the moment. The field isn't given as a value for a crystal with a gap, or with O, S, F, Cl or Br, since in high-spin iron(III) salts the functional gives only about 55% of the measured one, and in high-spin iron(II) salts the orbital and dipolar parts, which are left out, can cancel most of it.", "Spin–orbit coupling is left out, which can move the gradients at and beside Pb. In our tests it moved some heavy elements' by next to nothing, and Bi's in Bi₂Se₃ by over half.", "The gradients are those of the magnetic state, whose order, uneven filling of the orbitals or slight distortion can give a site a gradient or an asymmetry that the structure's symmetry forbids.", "The remaining notes are on the crystal's structure and ground state.", "In our tests on oxides, the gap in r²SCAN with a U missed measured ones by 0.5 eV on average, and was about as often too wide as too narrow.", "With spin–orbit coupling a gap in r²SCAN+U is usually too narrow, so it needn't be nearer the real one than the gap without.", "r²SCAN+U can choose the wrong magnetic order, or give one to a crystal that really has none.", "With a U, an order of the d orbitals can distort a crystal far more than it really does."], "caution": "The crystal's structure or ground state is in some doubt; see the notes after the results.", "values": {"sites": {"Fe": {"isomer_shift_mm_per_s": 1.06, "quadrupole_splitting_mm_per_s": 2.99, "Vzz_1e21_V_per_m2": 17.8, "asymmetry": 0.21, "Vzz_axis": "along b", "contact_hyperfine_field_T": null, "spin_moment_in_atomic_sphere_μB": 3.47}}}, "structure": {"cell": {"a": 10.018, "b": 5.81, "c": 6.661, "beta": 90.72}, "sites": [["Pb", "2a", 0, 0, 0], ["Fe", "2c", 0, 0, 0.5], ["Mo", "4i", 0.3348, 0, 0.2255], ["O", "4i", 0.1656, 0, 0.3036], ["O", "4i", 0.3325, 0, 0.9654], ["O", "8j", 0.0796, 0.2456, 0.6959]], "relaxed_in": "r²SCAN+U (U = 2.5 eV on Fe and 2.7 eV on Mo)", "starting_structure": "a calculated one from the Alexandria database"}, "ground_state": {"method": "r²SCAN+U", "program": "dft", "energy_above_hull_meV_per_atom": 62, "magnetic_order": "ferromagnetic", "kind_of_order_is_decided_in_this_method": false}, "notes_on_the_results": {"notes": ["At Fe the calculation gives a contact hyperfine field of −26.7 T.", "By Löwdin's projections, Fe's d orbitals hold 6.16 electrons, and dxy + dx²−y² − (dxz + dyz)/2 − dz² is +0.81, with z along the axis of Vzz. These counts move charge from anions to cations, so they compare only between sites with like neighbours, and to about 0.03 electron. A positive imbalance makes Vzz more positive, but uneven p orbitals, which aren't counted, often outweigh it.", "The remaining notes are on the crystal's structure and ground state.", "The crystal's relaxation began in space group P-3m1 with 12 atoms in the primitive cell, and didn't keep that symmetry.", "The magnetic order is undecided, since the lowest states are too close to rank with confidence.", "The gap depends on the order: in r²SCAN+U and on the same k-points, another state, with opposed spins and no net moment, has a gap that is 0.07 eV wider.", "The electrons with a U may settle in several states, and this is the lowest that a search found in this cell."]}, "run_times": {"this_property": ["r²SCAN single point (12 atoms, 48 k-points, spin-polarised): 57 s on 4 vCPUs (Intel Xeon).", "r²SCAN single point, 2 runs (12 atoms, 192 k-points, spin-polarised): 23 to 28 s each on 16 vCPUs (Intel Xeon).", "r²SCAN single point with electric field gradients (12 atoms, 192 k-points, spin-polarised): 13 s on 16 vCPUs (AMD EPYC).", "Together these used 21 vCPU-minutes."]}}